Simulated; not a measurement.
{"series": "recombinative desorption, as the cover of the other sites changes (reaction: H* + H* → H₂(g); crystal: Si; face: (001)-2×1; a guest atom: with one Ge atom in the nearest like top site that isn't bonded to the site; at neighbouring atoms of two dimers in one row (Si–H and Si–H))", "what_changes": "the cover of the other sites", "about": "These values are gathered from the members' own records, and the series may have further members that aren't given here. A pair of members is compared in the methods that have both. The methods disagree on it if two put it in opposite orders, each by more than any stated margin, and it's otherwise too close to tell if one is within that margin. Signs are counted likewise. A percentage is null where the mean size is within the margin. Agreement between methods doesn't show that they're right.", "quantities": [{"quantity": "the barrier from the lowest earlier minimum on the surface to the saddle, in eV", "methods_and_checks": ["Plane-wave PAW DFT on slabs in the DFT code, with no zero-point terms. A learned potential proposed the structures, r²SCAN+rVV10 converged them, and any other method is a single point on those. This sort of step missed our check against measurements. Against 6 measured barriers to the desorption of H₂ from Si, Ge and diamond, and of HCl and HBr from Ge, with zero-point terms added and the lowest of our mechanisms for each, r²SCAN+rVV10 was off by 0.33 eV on average (15% of their mean size), and too high in 4. On the same structures the error was 0.34 eV (15%) in HSE06-D3(BJ), 0.43 eV (19%) in rev-vdW-DF2, 0.49 eV (21%) in RPBE. Of 8 differences over 0.3 eV between those cases, r²SCAN+rVV10 had the right sign in 8, and was off by 0.63 eV (39%) on average. Most of the references rest on desorption peaks with an assumed prefactor, and are uncertain by about 15%. The largest misses, on diamond, are each for one mechanism. RPBE has no dispersion term, so can put a state that dispersion binds, as it does a large adsorbed molecule, far too high. The methods' agreement is therefore also counted without it."], "members": [{"member": "H", "r²SCAN+rVV10": 2.33, "HSE06-D3(BJ)": 2.31, "rev-vdW-DF2": 2.08, "RPBE": 2.12, "ωB97M-V": 2.84}, {"member": "none", "note": "Its own record lists a doubt. In one of its states a bare dimer is flat, and the methods disagree on what that costs.", "r²SCAN+rVV10": 2.26, "HSE06-D3(BJ)": 2.22, "rev-vdW-DF2": 2.01, "RPBE": 2.05}], "agreement": {"margin": 0.03, "all methods but RPBE": {"on_each_member's_sign": {"agree": 2, "disagree": 0}, "on_each_pair's_order": {"agree": 1, "disagree": 0}}, "all methods": {"on_each_member's_sign": {"agree": 2, "disagree": 0}, "on_each_pair's_order": {"agree": 1, "disagree": 0}}, "HSE06-D3(BJ) against r²SCAN+rVV10": {"on_each_member's_sign": {"agree": 2, "disagree": 0}, "on_each_pair's_order": {"agree": 1, "disagree": 0}, "mean_difference": -0.03, "mean_absolute_difference_as_percent_of_the_mean_size": 1.3, "mean_absolute_difference_in_changes_between_members_as_percent_of_their_mean_size": 28.6}, "rev-vdW-DF2 against r²SCAN+rVV10": {"on_each_member's_sign": {"agree": 2, "disagree": 0}, "on_each_pair's_order": {"agree": 1, "disagree": 0}, "mean_difference": -0.25, "mean_absolute_difference_as_percent_of_the_mean_size": 10.9, "mean_absolute_difference_in_changes_between_members_as_percent_of_their_mean_size": 0.0}, "RPBE against r²SCAN+rVV10": {"on_each_member's_sign": {"agree": 2, "disagree": 0}, "on_each_pair's_order": {"agree": 1, "disagree": 0}, "mean_difference": -0.21, "mean_absolute_difference_as_percent_of_the_mean_size": 9.2, "mean_absolute_difference_in_changes_between_members_as_percent_of_their_mean_size": 0.0}}}, {"quantity": "the largest rise on the whole way from the reactants to the products, any desorption included, in eV", "methods_and_checks": ["Plane-wave PAW DFT on slabs in the DFT code, with no zero-point terms. A learned potential proposed the structures, r²SCAN+rVV10 converged them, and any other method is a single point on those. This sort of step missed our check against measurements. Against 6 measured barriers to the desorption of H₂ from Si, Ge and diamond, and of HCl and HBr from Ge, with zero-point terms added and the lowest of our mechanisms for each, r²SCAN+rVV10 was off by 0.33 eV on average (15% of their mean size), and too high in 4. On the same structures the error was 0.34 eV (15%) in HSE06-D3(BJ), 0.43 eV (19%) in rev-vdW-DF2, 0.49 eV (21%) in RPBE. Of 8 differences over 0.3 eV between those cases, r²SCAN+rVV10 had the right sign in 8, and was off by 0.63 eV (39%) on average. Most of the references rest on desorption peaks with an assumed prefactor, and are uncertain by about 15%. The largest misses, on diamond, are each for one mechanism. RPBE has no dispersion term, so can put a state that dispersion binds, as it does a large adsorbed molecule, far too high. The methods' agreement is therefore also counted without it."], "members": [{"member": "H", "r²SCAN+rVV10": 2.33, "HSE06-D3(BJ)": 2.33, "rev-vdW-DF2": 2.24, "RPBE": 2.12, "ωB97M-V": 2.84}, {"member": "none", "note": "Its own record lists a doubt. In one of its states a bare dimer is flat, and the methods disagree on what that costs.", "r²SCAN+rVV10": 2.26, "HSE06-D3(BJ)": 2.22, "rev-vdW-DF2": 2.01, "RPBE": 2.05}], "agreement": {"margin": 0.03, "all methods but RPBE": {"on_each_member's_sign": {"agree": 2, "disagree": 0}, "on_each_pair's_order": {"agree": 1, "disagree": 0}}, "all methods": {"on_each_member's_sign": {"agree": 2, "disagree": 0}, "on_each_pair's_order": {"agree": 1, "disagree": 0}}, "HSE06-D3(BJ) against r²SCAN+rVV10": {"on_each_member's_sign": {"agree": 2, "disagree": 0}, "on_each_pair's_order": {"agree": 1, "disagree": 0}, "mean_difference": -0.02, "mean_absolute_difference_as_percent_of_the_mean_size": 0.9, "mean_absolute_difference_in_changes_between_members_as_percent_of_their_mean_size": 57.1}, "rev-vdW-DF2 against r²SCAN+rVV10": {"on_each_member's_sign": {"agree": 2, "disagree": 0}, "on_each_pair's_order": {"agree": 1, "disagree": 0}, "mean_difference": -0.17, "mean_absolute_difference_as_percent_of_the_mean_size": 7.4, "mean_absolute_difference_in_changes_between_members_as_percent_of_their_mean_size": 228.6}, "RPBE against r²SCAN+rVV10": {"on_each_member's_sign": {"agree": 2, "disagree": 0}, "on_each_pair's_order": {"agree": 1, "disagree": 0}, "mean_difference": -0.21, "mean_absolute_difference_as_percent_of_the_mean_size": 9.2, "mean_absolute_difference_in_changes_between_members_as_percent_of_their_mean_size": 0.0}}}, {"quantity": "the reaction energy, in eV", "methods_and_checks": ["Plane-wave PAW DFT on slabs in the DFT code, with no zero-point terms. A learned potential proposed the structures, r²SCAN+rVV10 converged them, and any other method is a single point on those. This sort of step missed our check against measurements. Against 6 measured barriers to the desorption of H₂ from Si, Ge and diamond, and of HCl and HBr from Ge, with zero-point terms added and the lowest of our mechanisms for each, r²SCAN+rVV10 was off by 0.33 eV on average (15% of their mean size), and too high in 4. On the same structures the error was 0.34 eV (15%) in HSE06-D3(BJ), 0.43 eV (19%) in rev-vdW-DF2, 0.49 eV (21%) in RPBE. Of 8 differences over 0.3 eV between those cases, r²SCAN+rVV10 had the right sign in 8, and was off by 0.63 eV (39%) on average. Most of the references rest on desorption peaks with an assumed prefactor, and are uncertain by about 15%. The largest misses, on diamond, are each for one mechanism. RPBE has no dispersion term, so can put a state that dispersion binds, as it does a large adsorbed molecule, far too high. The methods' agreement is therefore also counted without it."], "members": [{"member": "H", "r²SCAN+rVV10": 2.31, "HSE06-D3(BJ)": 2.33, "rev-vdW-DF2": 2.24, "RPBE": 2.09, "ωB97M-V": 2.71}, {"member": "none", "note": "Its own record lists a doubt. In one of its states a bare dimer is flat, and the methods disagree on what that costs.", "r²SCAN+rVV10": 1.95, "HSE06-D3(BJ)": 1.84, "rev-vdW-DF2": 1.49, "RPBE": 1.35}], "agreement": {"margin": 0.03, "all methods but RPBE": {"on_each_member's_sign": {"agree": 2, "disagree": 0}, "on_each_pair's_order": {"agree": 1, "disagree": 0}}, "all methods": {"on_each_member's_sign": {"agree": 2, "disagree": 0}, "on_each_pair's_order": {"agree": 1, "disagree": 0}}, "HSE06-D3(BJ) against r²SCAN+rVV10": {"on_each_member's_sign": {"agree": 2, "disagree": 0}, "on_each_pair's_order": {"agree": 1, "disagree": 0}, "mean_difference": -0.045, "mean_absolute_difference_as_percent_of_the_mean_size": 3.1, "mean_absolute_difference_in_changes_between_members_as_percent_of_their_mean_size": 36.1}, "rev-vdW-DF2 against r²SCAN+rVV10": {"on_each_member's_sign": {"agree": 2, "disagree": 0}, "on_each_pair's_order": {"agree": 1, "disagree": 0}, "mean_difference": -0.265, "mean_absolute_difference_as_percent_of_the_mean_size": 12.4, "mean_absolute_difference_in_changes_between_members_as_percent_of_their_mean_size": 108.3}, "RPBE against r²SCAN+rVV10": {"on_each_member's_sign": {"agree": 2, "disagree": 0}, "on_each_pair's_order": {"agree": 1, "disagree": 0}, "mean_difference": -0.41, "mean_absolute_difference_as_percent_of_the_mean_size": 19.2, "mean_absolute_difference_in_changes_between_members_as_percent_of_their_mean_size": 105.6}}}]}